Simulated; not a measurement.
{"series": "Ni through openings in monolayer 1T-PtSe₂", "what_changes": "the opening", "about": "These values are gathered from the members' own records, and the series may have further members that aren't given here. A pair of members is compared in the methods that have both. The methods disagree on it if two put it in opposite orders, each by more than any stated margin, and it's otherwise too close to tell if one is within that margin. Signs are counted likewise. A percentage is null where the mean size is within the margin. Agreement between methods doesn't show that they're right.", "quantities": [{"quantity": "the barrier for one neutral atom to pass through, from where it lands on the upper face (0 where it falls into the opening; a low one can hide a deep trap, as it leaves out the energy to get away), in eV"}, {"quantity": "the atom's binding energy in the deepest minimum that was found at the opening with the sheet's atoms in their places, from the free atom (positive where it binds), in eV", "methods_and_checks": ["Plane-wave PAW DFT in our DFT code, on a neutral, free-standing sheet. r²SCAN+rVV10 (in TaS₂ and NbS₂, rev-vdW-DF2) relaxed the minima and paths, which the learned potential PET-MAD-S 1.6 proposed, and the other functionals are single points at its structures. The barriers are unchecked, as we found no measured one for a metal's passage through a known opening. Against related measurements, mostly on supported sheets or bulk crystals, r²SCAN+rVV10 missed two of our marks. Taking a top under the free atom's energy plus 0.3 eV as passable, it gave 4 of 5 reported outcomes (3 of them inferred with DFT's help), but not the only one that was blocked, Au at bilayer silica. For K on graphene it gave a binding 46% (0.46 eV) stronger, and a height just over 7% lower, than those on graphite, against marks of 25% and 7%. It met our marks on 6 bond lengths in graphene's holes (1.2% off on average; 4 are EXAFS fits of N-doped carbon powders) and on adatoms' sites and magnetism (5 of 6 right, but not Co's site). The search can miss a lower path or minimum. A second one, with other random starts and twice the effort, moved 5 of 58 random cases' barriers by over 0.1 eV: one down by 0.4 eV (53%), and four up by 8 to 14%. Another learned potential led DFT to a barrier over 0.1 eV lower in 2 of 27 (by 4 to 5%), and to such a deeper minimum in 1 of 28 (by 7% of its binding). Cells about twice as large moved 10 barriers by 0.05 eV on average (1.5% of their mean, but 45% of the smallest), and their binding energies by up to 7%, though the cases that depend most on the k-mesh weren't among them. In 4 cases VASP, on the same structures, differed by up to 0.02 eV in the barrier (at most 8%) and up to 0.13 eV in the binding energy (29% of that one)."], "members": [{"member": "no defect", "note": "The finer k-mesh moved r²SCAN+rVV10's barrier from 0.91 to 1.23 eV, so it probably depends on the cell's size too.", "r²SCAN+rVV10": 2.69, "HSE06+rVV10": 1.58, "rev-vdW-DF2": 2.85, "RPBE": 2.06}, {"member": "one Pt vacancy", "note": "The finer k-mesh moved r²SCAN+rVV10's binding energy from 7.41 to 7.86 eV, so it probably depends on the cell's size too. The finer k-mesh moved r²SCAN+rVV10's barrier from 0.16 to 0.22 eV, so it probably depends on the cell's size too.", "r²SCAN+rVV10": 7.86, "HSE06+rVV10": 6.97, "rev-vdW-DF2": 7.38, "RPBE": 6.6}, {"member": "one Se vacancy in the upper face", "r²SCAN+rVV10": 4.67, "HSE06+rVV10": 4.01, "rev-vdW-DF2": 4.67, "RPBE": 3.82}, {"member": "two Se vacancies, one in each face and as close as they can be", "r²SCAN+rVV10": 4.68, "HSE06+rVV10": 4.04, "rev-vdW-DF2": 4.66, "RPBE": 3.81}], "agreement": {"margin": 0.1, "all methods": {"on_each_member's_sign": {"agree": 4, "disagree": 0}, "on_each_pair's_order": {"agree": 5, "disagree": 0, "too_close_to_tell": 1}}, "HSE06+rVV10 against r²SCAN+rVV10": {"on_each_member's_sign": {"agree": 4, "disagree": 0}, "on_each_pair's_order": {"agree": 5, "disagree": 0, "too_close_to_tell": 1}, "mean_difference": -0.825, "mean_absolute_difference_as_percent_of_the_mean_size": 16.6, "mean_absolute_difference_in_changes_between_members_as_percent_of_their_mean_size": 10.6}, "rev-vdW-DF2 against r²SCAN+rVV10": {"on_each_member's_sign": {"agree": 4, "disagree": 0}, "on_each_pair's_order": {"agree": 5, "disagree": 0, "too_close_to_tell": 1}, "mean_difference": -0.085, "mean_absolute_difference_as_percent_of_the_mean_size": 3.3, "mean_absolute_difference_in_changes_between_members_as_percent_of_their_mean_size": 12.5}, "RPBE against r²SCAN+rVV10": {"on_each_member's_sign": {"agree": 4, "disagree": 0}, "on_each_pair's_order": {"agree": 5, "disagree": 0, "too_close_to_tell": 1}, "mean_difference": -0.903, "mean_absolute_difference_as_percent_of_the_mean_size": 18.1, "mean_absolute_difference_in_changes_between_members_as_percent_of_their_mean_size": 12.3}}}]}